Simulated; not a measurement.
{"formula": "LiRa2Fe2N3", "space_group": "C2/c", "property": "magnetic ordering temperature, exchange couplings and magnons", "method": {"name": "r²SCAN linear response, with a classical Monte Carlo", "program": "The DFT code and UppASD 6.0.2", "known_error": "On insulators it came within a fifth of the measured ordering temperature for 10 of 16 in our first test, but within a quarter for only 3 of 11 in a second, where it gave 0.5 to 5 times the measured one."}, "notes": ["The spins are turned slightly, with all the electrons free to relax, and the energy is mapped on E = −Σ J e·e over pairs of unit vectors, so a positive J favours parallel spins.", "The magnons are from linear spin-wave theory without anisotropy.", "The response is on a k-mesh of 90 points, with 172 empty bands and a smearing of 0.05 eV.", "The Curie–Weiss temperature is much rougher than an ordering temperature, and can have the wrong sign where couplings compete.", "A coupling's neighbours are the number of such pairs that an atom of its first site has, on average.", "With the same couplings, quantum spins S would have mean-field and Curie–Weiss temperatures (S + 1)/S times as large as these classical ones.", "For Cr, Mn, Fe and Ni, r²SCAN's couplings are about 1.1 to 1.7 times too strong (judging by Alaei et al., arXiv:2504.15764). Classical spins order too low, which partly hides that in the temperature.", "The values leave out spin–orbit coupling.", "The remaining notes are on the crystal's structure and ground state.", "Nearly all the compounds of Ra from which the hull is built are copies of like elements' compounds, so a missing competing phase is likelier than usual.", "r²SCAN can choose the wrong magnetic order, or give one to a crystal that really has none."], "caution": "Some of these results are doubtful; see the notes after them.", "values": {"neel_temperature_K": null, "mean_field_temperature_K": 1590, "curie_weiss_temperature_K": -1440, "model_keeps_the_order": true, "magnon_bandwidth_meV": 269, "fastest_magnon_speed_km_per_s": 110, "slowest_magnon_speed_km_per_s": 13, "mean_spins_with_what_they_induce_μB": {"Fe": 3.03}, "chief_couplings": [{"pair": "Fe–Fe", "distance_Å": 2.44, "neighbours": 1, "spins": "opposed", "J_meV": -261.2}, {"pair": "Fe–Fe", "distance_Å": 2.83, "neighbours": 1, "spins": "opposed", "J_meV": -121.5}, {"pair": "Fe–Fe", "distance_Å": 5.13, "neighbours": 2, "spins": "parallel", "J_meV": 9.4}, {"pair": "Fe–Fe", "distance_Å": 5.22, "neighbours": 1, "spins": "opposed", "J_meV": -2.9}, {"pair": "Fe–Fe", "distance_Å": 7.31, "neighbours": 1, "spins": "opposed", "J_meV": -2.5}]}, "structure": {"cell": {"a": 7.048, "b": 11.995, "c": 6.912, "beta": 92.13}, "sites": [["Li", "4e", 0, 0.1865, 0.25], ["Ra", "8f", 0.2469, 0.0715, 0.902], ["Fe", "8f", 0.1372, 0.2936, 0.6058], ["N", "4e", 0, 0.6048, 0.25], ["N", "8f", 0.135, 0.148, 0.4951]], "relaxed_in": "r²SCAN", "starting_structure": "a guess, made by putting other elements into another crystal's structure, with its cell estimated from like compounds, by learned potentials and a fit to DFT's volumes"}, "ground_state": {"method": "r²SCAN", "program": "dft", "energy_above_hull_meV_per_atom": 0, "magnetic_order": "antiferromagnetic"}, "notes_on_the_results": {"notes": ["In this calculation it is an insulator.", "All of one atom's couplings add up to: Fe +410 meV. In such a sum each counts as positive where it favours this order. The model fades them out between 7 and 14 Å, and each sum is of the faded ones, though the chief couplings are given whole. In the model, parallel spins lie 391 meV per spin above this order, with the structure held.", "In the model this order is stable against every small turn, so no spiral, canting or other order lies lower.", "In a classical Monte Carlo (UppASD) it orders at 238 K, against 1590 K in mean field. Its couplings of over a twentieth of the strongest join the spins only into chains. The Monte Carlo's figure then rests on what little holds the order together, and on the shape of the sample that was simulated, so it isn't given as a value. Whether and where the real crystal orders would also depend on quantum fluctuations and on the anisotropy, which is left out.", "The remaining notes are on the crystal's structure and ground state.", "Without a U, the gap in r²SCAN of a compound with moments on an open d shell can be several times too narrow."]}, "run_times": {"this_property": ["r²SCAN single point (16 atoms, 60 k-points, spin-polarised, light settings): 33 s on 16 vCPUs (Intel Xeon).", "r²SCAN single point with exchange couplings (16 atoms, 90 k-points, spin-polarised): 13 min on 16 vCPUs (Intel Xeon).", "UppASD, classical Heisenberg Monte Carlo temperature scan with the model's ground state and spin waves (4 spins and 316 couplings per cell, supercells of some thousands of spins): 20 s on 16 vCPUs (AMD EPYC).", "Together these used 3.6 vCPU-hours."]}}